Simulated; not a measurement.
{"material": "amorphous SiO₂/largely crystalline HfO₂ with an oxide layer of 75% Al and 25% La", "family": "dipole layers between amorphous silica and largely crystalline hafnia", "design": {"dopant": "Al", "codopant": "La", "share": 25}, "added_cations_1e14_per_cm2": {"Al": 5.44, "La": 1.81}, "method": "Learned potentials made this structure. NEP89 quenched the two films, and PET-MAD relaxed them, and then, with every mass set to 25 u, melted the middle of the stack at 5000 K, held it at 3200 K for 4.5 ps, cooled it to 1400 K in 9 ps and then to 100 K, and relaxed it. r²SCAN at 500 eV (PAW, Γ point, dipole correction) then relaxed it for up to 12 steps, towards 0.12 eV/Å. Atoms tagged 0 stayed where the potentials put them, and those tagged 2 moved as one body. The undoped stacks' and crystalline oxides' values were calculated beforehand in the DFT code, with the same PAW files. A threshold shift is the vacuum step of a blank, which is the same stack with a layer of HfO₂, less this stack's.", "check_against_measurements": "This method missed its check: for six elements, differences between mean shifts were 0.32 V off, where 0.25 was allowed and predicting no change gives 0.44. That supports a large change's direction, and not its size. The other quantities are unchecked. Measured with Al alone, in other stacks: +40 mV for each 10¹⁴/cm² (Suarez-Segovia et al., IEEE Electron Device Letters), and +0.12 V for 0.56 nm of its oxide (Zheng et al., IEEE Transactions on Electron Devices, 2022).", "limits": "There is no silicon channel, gate metal or fixed charge, and the layer was put at the interface by hand. The potentials have no explicit long-range electrostatics. PET-MAD's energies favour large dipoles more than r²SCAN's do, so it probably exaggerates differences between layers. The slab's free faces can set its gap. The melt's height is fixed by an assumed volume for each oxide, which the added thickness mostly repeats.", "note": "This is one small glass. Its step scatters from glass to glass by 0.6 to 1.2 V, depending on the layer, so only the mean of many is a prediction. A state's shares are as the DFT code divides it among the atoms, and another division would give other shares.", "zero_of_the_shifts": "The blank only adds HfO₂ to HfO₂, which should shift nothing, yet its vacuum step lies 0.26 ± 0.05 V from that of the stack with no layer, for an unknown cause. So the zero of these shifts is unsure by about that much, and those from the blank were mostly more negative than the measured ones. This layer's mean shift is negative from the blank and positive from the stack with no layer, so the calculation doesn't show which way it moves a threshold.", "threshold_shift_of_all_cells_V": {"mean": -0.22, "standard_error": 0.081, "cells": 126, "mean_from_the_stack_with_no_layer": 0.052}, "r2SCAN": {"vacuum_step_hafnia_less_silica_eV": -1.254, "slab_gap_eV": 4.439, "highest_filled_state_shares": {"O": 0.95, "Si": 0.0, "Hf": 0.04, "Al": 0.01, "La": 0.0}, "lowest_empty_state_shares": {"O": 0.39, "Si": 0.0, "Hf": 0.61, "Al": 0.0, "La": 0.0}, "threshold_shift_V": -0.291, "largest_force_left_eV_per_angstrom": 0.076, "dopants": {"Al": {"effective_coordination_number": 4.7, "oxygen_bond_angstrom": 1.825, "share_of_its_oxygens_on_Si": 0.38, "share_of_its_oxygens_on_Hf": 0.67}, "La": {"effective_coordination_number": 3.81, "oxygen_bond_angstrom": 2.334, "share_of_its_oxygens_on_Si": 0.14, "share_of_its_oxygens_on_Hf": 0.57}}, "Si_O_Si_bridges": 42, "oxygens_on_one_Si": 12, "O_O_bonds": 0}, "structure_from_the_learned_potentials": {"cell_angstrom": [10.5, 10.5, 29.0], "elements": "O Si Si Si O O O Si O O O O O O O Si O O Si Si O O Si O O Si O O Si O Si O Si O Si O O O Si O O O O O Si Si O O O Si O O O O Si O O Si O O O O O Si O Si O Si Si Si O O O O O Hf O Hf O O Hf Hf Hf Hf Hf O O O Hf O O O O Hf O Hf O O O O O O O O O O O O O Hf O Hf Hf O Hf Hf O O O O Hf Hf O O O Hf O O Hf O Hf Hf Hf O O O Hf O O O O Hf O O Al O O O O O O Al O O Al O Al O O O La La Al Al", "tags": "11101010011010101100010010001110100001111110111101101010100001010011101011112111111121212122222122121222122212212221111121112221112222112212212111111111111111111111", "positions_angstrom": [[2.96, 9.59, 11.514], [6.888, 9.681, 10.555], [1.544, 9.844, 10.88], [6.634, 8.382, 7.614], [5.893, 2.259, 12.536], [3.826, 2.789, 8.929], [8.383, 10.213, 10.944], [9.465, 2.589, 8.381], [0.504, 2.255, 7.918], [8.369, 6.285, 16.025], [1.217, 8.577, 9.946], [0.215, 10.23, 7.875], [4.607, 0.082, 13.138], [9.564, 5.928, 6.194], [5.789, 0.371, 10.706], [0.152, 10.073, 6.24], [10.236, 3.919, 11.833], [7.596, 4.068, 11.172], [8.408, 1.641, 5.945], [4.251, 2.934, 7.389], [5.741, 6.997, 7.615], [4.591, 7.61, 12.974], [5.97, 5.375, 7.536], [7.142, 5.053, 6.473], [6.163, 6.242, 11.201], [5.689, 0.572, 6.207], [8.088, 7.968, 7.07], [10.138, 7.206, 8.504], [8.91, 3.148, 11.358], [1.447, 5.39, 13.072], [6.266, 4.78, 10.576], [8.391, 1.663, 7.579], [3.587, 3.21, 10.478], [6.766, 9.087, 9.056], [2.854, 0.858, 6.252], [1.548, 0.157, 5.58], [4.211, 0.313, 5.537], [1.37, 0.754, 10.074], [0.108, 7.409, 10.036], [5.662, 6.782, 15.887], [4.846, 4.109, 10.918], [0.376, 10.056, 12.023], [2.203, 3.94, 10.853], [4.683, 4.481, 7.09], [9.369, 9.375, 11.961], [6.057, 7.283, 12.424], [6.626, 8.642, 11.757], [9.244, 2.379, 9.972], [3.076, 2.492, 6.327], [7.178, 2.096, 13.495], [0.708, 6.01, 10.538], [6.43, 4.784, 8.972], [9.543, 7.926, 11.183], [9.149, 4.119, 7.985], [7.158, 6.986, 15.21], [2.651, 0.53, 7.862], [7.055, 6.742, 13.613], [9.586, 7.378, 6.971], [9.504, 0.503, 5.546], [8.792, 3.213, 5.546], [6.974, 1.133, 5.356], [3.634, 1.847, 11.378], [6.045, 9.573, 6.701], [4.961, 1.086, 11.894], [5.433, 1.809, 7.243], [8.686, 4.574, 6.491], [8.561, 2.158, 12.638], [6.365, 3.138, 16.122], [1.076, 4.859, 11.616], [1.196, 0.878, 8.496], [6.847, 0.634, 14.162], [10.424, 8.464, 6.074], [8.595, 2.581, 19.987], [10.295, 0.03, 18.05], [1.502, 2.854, 19.851], [8.585, 6.585, 18.146], [10.219, 1.212, 21.829], [3.301, 3.866, 19.477], [4.945, 7.794, 20.056], [8.288, 5.02, 19.388], [4.945, 1.055, 18.32], [10.099, 3.832, 19.451], [10.172, 9.216, 19.537], [6.669, 8.987, 19.527], [6.719, 4.991, 23.217], [0.044, 5.375, 18.169], [4.97, 8.943, 23.582], [2.687, 5.59, 18.643], [4.97, 7.575, 22.111], [3.213, 2.573, 17.759], [3.215, 3.741, 21.632], [6.719, 6.459, 21.823], [10.222, 3.741, 21.635], [10.218, 4.99, 23.22], [3.217, 1.212, 21.826], [8.629, 1.197, 17.933], [4.966, 3.694, 23.582], [1.472, 8.94, 23.583], [7.208, 8.624, 15.506], [10.218, 6.46, 21.827], [4.899, 10.334, 19.923], [1.471, 3.693, 23.594], [1.468, 0.883, 23.644], [8.469, 0.886, 23.643], [4.065, 7.937, 17.554], [8.465, 6.138, 23.641], [6.726, 3.739, 21.634], [4.97, 0.884, 23.636], [1.694, 7.375, 16.64], [4.969, 2.325, 22.111], [6.726, 8.988, 21.628], [1.451, 1.121, 18.181], [1.468, 7.575, 22.109], [1.468, 6.136, 23.641], [8.47, 7.577, 22.109], [2.685, 9.089, 16.196], [4.847, 2.585, 19.958], [10.145, 7.831, 18.092], [10.258, 2.508, 17.952], [1.555, 7.756, 19.811], [10.219, 10.237, 23.215], [3.366, 9.011, 19.549], [1.548, 10.368, 19.769], [3.23, 10.342, 17.915], [3.221, 6.461, 21.827], [6.721, 10.24, 23.213], [10.221, 8.989, 21.627], [8.342, 10.228, 19.43], [6.766, 3.613, 19.379], [8.466, 7.761, 20.005], [1.468, 2.328, 22.118], [8.471, 2.329, 22.116], [3.218, 10.236, 23.213], [8.474, 3.695, 23.593], [7.377, 3.571, 17.3], [5.012, 4.027, 16.099], [3.218, 4.989, 23.218], [6.722, 1.211, 21.824], [1.457, 3.104, 15.313], [4.971, 6.137, 23.644], [8.472, 8.943, 23.585], [4.299, 5.856, 17.184], [3.218, 8.988, 21.626], [2.386, 9.245, 14.227], [3.639, 9.049, 13.013], [5.728, 1.616, 16.316], [4.651, 9.567, 15.603], [1.508, 0.274, 16.237], [6.841, 7.584, 18.005], [6.759, 1.706, 18.723], [8.967, 9.418, 13.51], [3.24, 3.227, 15.907], [7.148, 3.192, 14.679], [6.107, 9.932, 17.77], [5.019, 0.657, 14.884], [2.904, 5.034, 16.033], [8.063, 10.026, 14.869], [5.132, 4.786, 18.725], [8.667, 0.61, 16.069], [3.623, 1.798, 14.862], [0.833, 5.338, 15.233], [1.407, 1.142, 14.201], [1.226, 6.749, 18.291], [5.713, 8.541, 16.73]]}, "structure_after_r2SCAN": {"cell_angstrom": [10.5, 10.5, 29.0], "elements": "O Si Si Si O O O Si O O O O O O O Si O O Si Si O O Si O O Si O O Si O Si O Si O Si O O O Si O O O O O Si Si O O O Si O O O O Si O O Si O O O O O Si O Si O Si Si Si O O O O O Hf O Hf O O Hf Hf Hf Hf Hf O O O Hf O O O O Hf O Hf O O O O O O O O O O O O O Hf O Hf Hf O Hf Hf O O O O Hf Hf O O O Hf O O Hf O Hf Hf Hf O O O Hf O O O O Hf O O Al O O O O O O Al O O Al O Al O O O La La Al Al", "tags": "11101010011010101100010010001110100001111110111101101010100001010011101011112111111121212122222122121222122212212221111121112221112222112212212111111111111111111111", "positions_angstrom": [[3.098, 9.526, 11.442], [7.025, 9.648, 10.546], [1.675, 9.781, 10.821], [6.634, 8.382, 7.614], [5.994, 2.21, 12.596], [3.826, 2.789, 8.929], [8.557, 10.105, 10.88], [9.465, 2.589, 8.381], [0.504, 2.255, 7.918], [8.64, 6.119, 15.919], [1.334, 8.53, 9.871], [0.215, 10.23, 7.875], [4.756, -0.017, 13.082], [9.564, 5.928, 6.194], [5.984, 0.384, 10.715], [0.152, 10.073, 6.24], [10.258, 3.958, 11.75], [7.627, 4.004, 11.148], [8.408, 1.641, 5.945], [4.251, 2.934, 7.389], [5.741, 6.997, 7.615], [4.767, 7.526, 12.97], [5.97, 5.375, 7.536], [7.142, 5.053, 6.473], [6.26, 6.216, 11.16], [5.689, 0.572, 6.207], [8.088, 7.968, 7.07], [10.138, 7.206, 8.504], [8.962, 3.123, 11.324], [1.505, 5.384, 13.0], [6.311, 4.743, 10.571], [8.391, 1.663, 7.579], [3.653, 3.155, 10.494], [6.766, 9.087, 9.056], [2.854, 0.858, 6.252], [1.548, 0.157, 5.58], [4.211, 0.313, 5.537], [1.432, 0.713, 10.065], [0.232, 7.353, 9.989], [5.922, 6.603, 15.806], [4.901, 4.066, 10.942], [0.533, 9.948, 11.991], [2.25, 3.825, 10.89], [4.683, 4.481, 7.09], [9.527, 9.273, 11.92], [6.23, 7.227, 12.403], [6.763, 8.606, 11.745], [9.277, 2.331, 9.955], [3.076, 2.492, 6.327], [7.335, 1.986, 13.464], [0.879, 5.949, 10.418], [6.43, 4.784, 8.972], [9.704, 7.815, 11.181], [9.149, 4.119, 7.985], [7.414, 6.834, 15.135], [2.651, 0.53, 7.862], [7.278, 6.646, 13.529], [9.586, 7.378, 6.971], [9.504, 0.503, 5.546], [8.792, 3.213, 5.546], [6.974, 1.133, 5.356], [3.764, 1.774, 11.36], [6.045, 9.573, 6.701], [5.102, 1.046, 11.89], [5.433, 1.809, 7.243], [8.686, 4.574, 6.491], [8.676, 2.079, 12.561], [6.598, 2.975, 16.089], [1.138, 4.826, 11.558], [1.196, 0.878, 8.496], [7.029, 0.5, 14.09], [10.424, 8.464, 6.074], [8.878, 2.351, 19.887], [10.55, -0.178, 17.978], [1.764, 2.613, 19.774], [8.841, 6.366, 18.075], [10.491, 0.969, 21.735], [3.559, 3.654, 19.388], [5.213, 7.552, 19.962], [8.568, 4.796, 19.32], [5.204, 0.843, 18.254], [10.368, 3.611, 19.359], [10.436, 8.99, 19.448], [6.935, 8.758, 19.437], [6.991, 4.748, 23.123], [0.306, 5.164, 18.066], [5.242, 8.7, 23.488], [2.944, 5.387, 18.567], [5.242, 7.332, 22.017], [3.438, 2.397, 17.669], [3.487, 3.497, 21.537], [6.991, 6.215, 21.729], [10.494, 3.497, 21.54], [10.49, 4.746, 23.126], [3.489, 0.968, 21.732], [8.888, 0.992, 17.899], [5.238, 3.45, 23.488], [1.744, 8.696, 23.489], [7.451, 8.466, 15.457], [10.49, 6.216, 21.733], [5.168, 10.1, 19.844], [1.743, 3.449, 23.5], [1.74, 0.639, 23.55], [8.741, 0.643, 23.549], [4.326, 7.76, 17.469], [8.737, 5.894, 23.547], [6.998, 3.495, 21.54], [5.242, 0.641, 23.542], [1.944, 7.211, 16.575], [5.242, 2.082, 22.016], [6.998, 8.745, 21.534], [1.705, 0.915, 18.126], [1.74, 7.331, 22.015], [1.74, 5.893, 23.547], [8.742, 7.333, 22.015], [2.934, 8.922, 16.12], [5.093, 2.358, 19.869], [10.397, 7.612, 17.999], [10.521, 2.303, 17.861], [1.815, 7.523, 19.723], [10.491, 9.993, 23.12], [3.638, 8.783, 19.46], [1.807, 10.126, 19.688], [3.486, 10.152, 17.852], [3.493, 6.217, 21.733], [6.993, 9.996, 23.119], [10.493, 8.745, 21.533], [8.603, 10.001, 19.366], [7.023, 3.408, 19.311], [8.734, 7.521, 19.91], [1.74, 2.084, 22.024], [8.743, 2.086, 22.022], [3.49, 9.992, 23.119], [8.746, 3.451, 23.499], [7.619, 3.412, 17.253], [5.247, 3.862, 16.057], [3.49, 4.745, 23.124], [6.995, 0.967, 21.73], [1.681, 2.978, 15.213], [5.243, 5.893, 23.55], [8.744, 8.699, 23.49], [4.561, 5.666, 17.119], [3.49, 8.744, 21.532], [2.586, 9.103, 14.164], [3.802, 8.952, 12.924], [5.967, 1.452, 16.264], [4.891, 9.416, 15.538], [1.77, 0.107, 16.179], [7.094, 7.363, 17.92], [7.015, 1.508, 18.655], [9.132, 9.302, 13.462], [3.449, 3.084, 15.852], [7.395, 3.058, 14.661], [6.378, 9.733, 17.698], [5.23, 0.516, 14.834], [3.14, 4.882, 15.974], [8.248, 9.9, 14.822], [5.386, 4.576, 18.666], [8.862, 0.467, 16.017], [3.858, 1.667, 14.82], [1.014, 5.216, 15.193], [1.66, 0.988, 14.131], [1.487, 6.534, 18.208], [5.956, 8.358, 16.651]]}, "run_times": ["melt and quench of 2 cells with the learned potential PET-MAD, 64 runs (164 atoms): 3,128 to 5,920 s each on 4 vCPUs (AMD EPYC).", "r²SCAN relaxation, 128 runs (164 atoms): 128 to 1,549 s each on 16 vCPUs (AMD EPYC, Intel Xeon).", "HSE06 single point, 4 runs (164 atoms): 584 to 747 s each on 16 vCPUs (Intel Xeon)."]}